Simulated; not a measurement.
{"material": "amorphous SiO₂/largely crystalline HfO₂ with an oxide layer of 75% P and 25% Ti", "family": "dipole layers between amorphous silica and largely crystalline hafnia", "design": {"dopant": "P", "codopant": "Ti", "share": 25}, "added_cations_1e14_per_cm2": {"P": 5.44, "Ti": 1.81}, "method": "Learned potentials made this structure. NEP89 quenched the two films, and PET-MAD relaxed them, and then, with every mass set to 25 u, melted the middle of the stack at 5000 K, held it at 3200 K for 4.5 ps, cooled it to 1400 K in 9 ps and then to 100 K, and relaxed it. r²SCAN at 500 eV (PAW, Γ point, dipole correction) then relaxed it for up to 12 steps, towards 0.12 eV/Å. Atoms tagged 0 stayed where the potentials put them, and those tagged 2 moved as one body. The undoped stacks' and crystalline oxides' values were calculated beforehand in the DFT code, with the same PAW files. A threshold shift is the vacuum step of a blank, which is the same stack with a layer of HfO₂, less this stack's. Each film's order is measured by the strongest Bragg peak of its outermost 12 cations, which is 1 in a perfect crystal. With only that many atoms, even a glass has a sizeable peak by chance. They are mostly atoms that are held during the melt, so either film can be less ordered nearer the layer. A cell counts only if a chain of bonds to oxygen joins the silica to the hafnia. By our own rule, a bond is within 1.25 times the sum of two covalent radii, or 3.1 Å for Ag, Cd, Hg, Tl, Pb, Bi and Po. This test wasn't applied to the blank's cells, or to those of the check against measurements. In trials with P alone, no chain of bonds joined the silica to the hafnia in 3 of 16 cells. The shift of such a cell is that of two separate faces with the oxide between them, and not of a bonded gate stack.", "check_against_measurements": "This method missed its check: for six elements, differences between mean shifts were 0.32 V off, where 0.25 was allowed and predicting no change gives 0.44. That supports a large change's direction, and not its size. The other quantities are unchecked. No measured shift was compared for P. Measured with Ti alone, in other stacks: about +0.25 V for 1 nm of its oxide (Maeng et al., Applied Physics Letters 96, 082905, 2010).", "limits": "There is no silicon channel, gate metal or fixed charge, and the layer was put at the interface by hand. The potentials have no explicit long-range electrostatics. PET-MAD's energies favour large dipoles more than r²SCAN's do, so it probably exaggerates differences between layers. The slab's free faces can set its gap. The melt's height is fixed by an assumed volume for each oxide, which the added thickness mostly repeats.", "zero_of_the_shifts": "The blank only adds HfO₂ to HfO₂, which should shift nothing, yet its vacuum step lies 0.26 ± 0.05 V from that of the stack with no layer, for an unknown cause. So the zero of these shifts is unsure by about that much, and those from the blank were mostly more negative than the measured ones.", "threshold_shift_of_all_cells_V": {"mean": -0.419, "standard_error": 0.09, "cells": 112, "mean_from_the_stack_with_no_layer": -0.178}, "r2SCAN": {"vacuum_step_hafnia_less_silica_eV": -2.842, "slab_gap_eV": 3.497, "highest_filled_state_shares": {"O": 0.94, "Si": 0.0, "Hf": 0.0, "P": 0.05, "Ti": 0.01}, "lowest_empty_state_shares": {"O": 0.39, "Si": 0.0, "Hf": 0.61, "P": 0.0, "Ti": 0.0}, "threshold_shift_V": 1.152, "largest_force_left_eV_per_angstrom": 0.392, "dopants": {"P": {"effective_coordination_number": 3.9, "oxygen_bond_angstrom": 1.54, "share_of_its_oxygens_on_Si": 0.0, "share_of_its_oxygens_on_Hf": 0.59}, "Ti": {"effective_coordination_number": 4.53, "oxygen_bond_angstrom": 1.868, "share_of_its_oxygens_on_Si": 0.4, "share_of_its_oxygens_on_Hf": 0.0}}, "strongest_Bragg_peak_of_the_outermost": {"Hf": 1.0, "Si": 0.47}, "fewest_bonds_to_cut_to_part_the_films": 4, "Si_O_Si_bridges": 46, "oxygens_on_one_Si": 4, "O_O_bonds": 0}, "structure_from_the_learned_potentials": {"cell_angstrom": [10.5, 10.5, 30.0], "elements": "O O O O O O O O O Si O O Si Si O Si Si Si O O O O O O O Si O O O O O Si O O O O O O O O O O Si Si Si O Si O O O Si O O O Si Si O O Si Si Si O Si O Si Si O O Si O Si Si O Hf O O O O O O O Hf Hf O O O Hf Hf O Hf O O O Hf Hf O Hf O O O Hf O O O O O O Hf O O O O Hf O O Hf O Hf Hf O O O O Hf O Hf O O O O O Hf O Hf Hf O Hf Hf O Hf O Hf O O O O P P O O O O O O Ti P O O O O P O O P O O O O O P Ti", "tags": "100100010010101110101101110110001101111000110010000000101110111110110000222121121221112121122211111112121211212221111122122112111222221221222122111111111111111111111111111", "positions_angstrom": [[3.598, 1.577, 10.252], [7.977, 2.748, 6.857], [0.426, 9.484, 7.44], [2.67, 9.725, 12.172], [2.584, 2.646, 5.73], [4.185, 0.449, 6.191], [9.515, 9.741, 5.253], [1.51, 5.518, 9.786], [2.039, 4.202, 7.756], [7.746, 1.691, 8.053], [10.454, 9.852, 12.204], [6.371, 1.012, 7.596], [2.487, 0.77, 9.428], [0.568, 9.525, 5.813], [4.112, 5.254, 13.379], [5.288, 5.07, 9.712], [1.468, 6.103, 11.276], [9.56, 9.828, 8.227], [5.891, 0.086, 10.075], [1.297, 8.131, 5.316], [8.44, 6.104, 10.159], [3.153, 9.815, 9.367], [8.597, 4.931, 5.616], [8.418, 8.188, 11.784], [7.516, 2.091, 9.614], [2.915, 4.21, 13.196], [0.085, 3.268, 6.228], [8.784, 5.658, 12.774], [5.452, 5.955, 11.104], [8.351, 9.051, 7.472], [9.152, 0.88, 8.057], [5.559, 10.349, 6.849], [3.587, 2.931, 12.47], [0.088, 6.856, 11.486], [2.138, 6.81, 7.492], [1.215, 0.726, 10.431], [9.575, 9.379, 9.762], [5.899, 1.934, 11.754], [1.74, 4.91, 12.316], [9.245, 4.48, 8.2], [2.243, 1.184, 7.882], [7.773, 6.522, 7.567], [8.999, 6.691, 11.553], [3.536, 8.401, 11.826], [9.147, 3.828, 6.691], [1.614, 5.299, 5.433], [4.472, 2.504, 11.226], [8.038, 7.598, 5.23], [1.598, 0.23, 5.48], [6.657, 4.666, 8.827], [1.607, 3.85, 6.238], [4.051, 5.562, 8.75], [10.165, 6.702, 6.596], [6.602, 9.758, 5.709], [6.893, 1.116, 10.772], [1.216, 6.734, 6.156], [1.468, 1.383, 13.044], [4.4, 7.764, 13.023], [4.752, 9.586, 9.573], [2.69, 1.112, 6.313], [5.108, 6.321, 12.698], [2.571, 7.242, 11.312], [9.126, 9.578, 11.322], [4.717, 8.489, 10.717], [1.332, 0.162, 11.986], [8.066, 5.465, 8.747], [4.772, 3.673, 10.214], [8.097, 0.313, 11.471], [8.619, 6.443, 6.194], [5.19, 9.317, 8.081], [2.451, 5.576, 8.504], [8.099, 9.102, 5.86], [5.535, 3.904, 22.952], [4.065, 7.405, 24.34], [2.77, 2.158, 24.715], [1.583, 9.473, 17.334], [5.212, 9.154, 24.765], [6.335, 7.539, 19.392], [2.231, 5.99, 17.481], [8.065, 3.906, 22.762], [6.389, 0.382, 19.148], [6.652, 5.654, 23.243], [1.401, 2.157, 23.24], [5.052, 10.45, 16.718], [10.105, 4.127, 20.052], [4.08, 7.862, 17.314], [1.402, 9.156, 23.238], [0.725, 5.619, 19.167], [10.463, 2.154, 24.766], [2.628, 0.336, 20.62], [7.005, 3.849, 14.431], [2.771, 9.159, 24.712], [2.769, 5.66, 24.714], [4.065, 0.404, 24.342], [8.272, 3.719, 20.598], [1.571, 2.21, 21.094], [2.981, 3.726, 20.653], [7.42, 1.299, 14.181], [1.886, 5.638, 20.967], [4.018, 1.846, 20.519], [5.457, 9.132, 18.225], [2.815, 7.406, 22.755], [1.673, 9.141, 21.248], [5.21, 5.654, 24.765], [1.436, 7.583, 19.268], [8.02, 5.657, 24.719], [6.836, 2.18, 21.117], [5.576, 2.311, 19.341], [0.285, 3.907, 22.953], [6.866, 9.173, 21.25], [0.286, 7.407, 22.952], [10.464, 9.156, 24.765], [9.316, 7.406, 24.345], [3.903, 9.315, 19.855], [1.878, 3.793, 19.028], [6.048, 5.555, 18.926], [4.32, 2.05, 17.761], [0.053, 8.978, 18.659], [4.064, 3.904, 24.343], [8.065, 0.406, 22.761], [9.614, 6.676, 19.857], [8.022, 2.158, 24.72], [8.067, 7.405, 22.761], [0.422, 2.288, 19.034], [7.153, 5.572, 20.943], [6.653, 2.156, 23.245], [4.801, 4.155, 19.927], [4.765, 5.459, 17.306], [5.781, 2.277, 15.887], [2.815, 0.406, 22.756], [5.537, 0.406, 22.953], [9.318, 0.405, 24.344], [0.286, 0.406, 22.949], [1.4, 5.658, 23.239], [2.87, 7.645, 20.615], [5.212, 2.155, 24.77], [6.653, 9.156, 23.242], [7.851, 0.329, 20.587], [5.539, 7.405, 22.952], [9.315, 3.905, 24.347], [8.021, 9.158, 24.718], [7.99, 7.524, 20.611], [2.813, 3.906, 22.759], [10.462, 5.656, 24.768], [7.1, 8.578, 17.164], [9.26, 4.794, 15.509], [4.59, 1.37, 16.4], [7.123, 2.441, 15.023], [3.942, 6.46, 19.313], [9.47, 7.772, 17.42], [2.272, 3.655, 14.55], [3.471, 1.393, 15.404], [7.577, 6.117, 17.618], [10.408, 2.616, 15.172], [1.645, 1.93, 14.752], [8.066, 7.398, 16.893], [7.092, 3.727, 18.952], [8.133, 7.134, 15.401], [1.395, 1.581, 17.201], [8.166, 2.647, 16.259], [3.648, 6.441, 17.721], [9.132, 1.826, 19.999], [9.058, 9.317, 20.005], [0.847, 0.19, 16.749], [1.022, 0.355, 19.481], [9.934, 0.085, 17.41], [10.08, 3.569, 17.534], [0.917, 0.158, 15.239], [6.434, 6.32, 13.571], [9.546, 3.44, 16.101], [7.878, 5.571, 14.311]]}, "structure_after_r2SCAN": {"cell_angstrom": [10.5, 10.5, 30.0], "elements": "O O O O O O O O O Si O O Si Si O Si Si Si O O O O O O O Si O O O O O Si O O O O O O O O O O Si Si Si O Si O O O Si O O O Si Si O O Si Si Si O Si O Si Si O O Si O Si Si O Hf O O O O O O O Hf Hf O O O Hf Hf O Hf O O O Hf Hf O Hf O O O Hf O O O O O O Hf O O O O Hf O O Hf O Hf Hf O O O O Hf O Hf O O O O O Hf O Hf Hf O Hf Hf O Hf O Hf O O O O P P O O O O O O Ti P O O O O P O O P O O O O O P Ti", "tags": "100100010010101110101101110110001101111000110010000000101110111110110000222121121221112121122211111112121211212221111122122112111222221221222122111111111111111111111111111", "positions_angstrom": [[3.77, 1.518, 10.06], [7.977, 2.748, 6.857], [0.426, 9.484, 7.44], [2.749, 9.613, 12.16], [2.584, 2.646, 5.73], [4.185, 0.449, 6.191], [9.515, 9.741, 5.253], [1.549, 5.611, 9.808], [2.039, 4.202, 7.756], [7.746, 1.691, 8.053], [10.519, 9.716, 12.155], [6.371, 1.012, 7.596], [2.532, 0.741, 9.402], [0.568, 9.525, 5.813], [3.933, 5.13, 13.149], [5.296, 5.06, 9.712], [1.406, 5.938, 11.364], [9.56, 9.828, 8.227], [5.874, -0.197, 10.248], [1.297, 8.131, 5.316], [8.427, 6.071, 10.173], [3.105, 9.756, 9.336], [8.597, 4.931, 5.616], [8.427, 8.119, 11.815], [7.445, 1.98, 9.628], [2.826, 3.983, 13.078], [0.085, 3.268, 6.228], [8.591, 5.548, 12.807], [5.574, 5.909, 11.119], [8.351, 9.051, 7.472], [9.152, 0.88, 8.057], [5.559, 10.349, 6.849], [3.514, 2.689, 12.391], [0.018, 6.655, 11.613], [2.138, 6.81, 7.492], [1.34, 0.754, 10.509], [9.6, 9.328, 9.751], [5.904, 1.828, 11.738], [1.586, 4.578, 12.214], [9.245, 4.48, 8.2], [2.243, 1.184, 7.882], [7.773, 6.522, 7.567], [8.93, 6.592, 11.607], [3.542, 8.221, 11.867], [9.147, 3.828, 6.691], [1.614, 5.299, 5.433], [4.502, 2.415, 11.168], [8.038, 7.598, 5.23], [1.598, 0.23, 5.48], [6.657, 4.666, 8.827], [1.607, 3.85, 6.238], [4.051, 5.562, 8.75], [10.165, 6.702, 6.596], [6.602, 9.758, 5.709], [6.875, 0.954, 10.771], [1.216, 6.734, 6.156], [1.465, 1.159, 13.163], [4.593, 7.673, 12.976], [4.689, 9.441, 9.57], [2.69, 1.112, 6.313], [5.095, 6.143, 12.687], [2.477, 7.044, 11.754], [9.153, 9.489, 11.311], [4.483, 8.196, 10.546], [1.397, 0.032, 11.985], [8.066, 5.465, 8.747], [4.746, 3.713, 10.314], [8.136, 0.229, 11.456], [8.619, 6.443, 6.194], [5.19, 9.317, 8.081], [2.451, 5.576, 8.504], [8.099, 9.102, 5.86], [5.372, 3.315, 23.117], [3.903, 6.815, 24.504], [2.607, 1.568, 24.879], [1.414, 8.999, 17.462], [5.049, 8.565, 24.93], [6.112, 6.977, 19.511], [1.952, 5.483, 17.617], [7.902, 3.316, 22.927], [6.176, -0.196, 19.331], [6.489, 5.065, 23.408], [1.238, 1.568, 23.404], [4.756, 10.035, 16.924], [10.031, 3.391, 20.36], [3.818, 7.326, 17.431], [1.24, 8.567, 23.402], [0.371, 4.912, 19.214], [10.3, 1.565, 24.931], [2.462, -0.277, 20.783], [7.007, 3.416, 14.541], [2.608, 8.57, 24.877], [2.606, 5.071, 24.878], [3.902, -0.185, 24.507], [8.108, 3.265, 20.757], [1.411, 1.606, 21.246], [2.785, 3.171, 20.781], [8.073, 1.078, 14.154], [1.677, 5.056, 21.147], [3.792, 1.253, 20.469], [5.16, 8.622, 18.353], [2.653, 6.817, 22.92], [1.492, 8.546, 21.436], [5.047, 5.064, 24.93], [0.945, 6.968, 19.475], [7.857, 5.068, 24.883], [6.685, 1.641, 21.276], [5.468, 1.792, 19.51], [0.122, 3.318, 23.118], [6.669, 8.591, 21.416], [0.124, 6.817, 23.117], [10.301, 8.567, 24.93], [9.153, 6.816, 24.51], [3.628, 8.71, 19.952], [1.694, 3.251, 19.193], [5.804, 5.018, 19.0], [4.728, 1.886, 17.649], [-0.146, 8.542, 18.726], [3.901, 3.314, 24.508], [7.903, -0.183, 22.925], [9.12, 5.685, 19.987], [7.859, 1.569, 24.884], [7.904, 6.816, 22.925], [0.239, 1.652, 19.287], [6.821, 5.014, 21.2], [6.49, 1.567, 23.41], [4.603, 3.606, 20.066], [4.486, 4.925, 17.427], [6.069, 1.317, 15.66], [2.652, -0.183, 22.921], [5.374, -0.183, 23.118], [9.155, -0.185, 24.508], [0.124, -0.183, 23.114], [1.238, 5.068, 23.404], [2.504, 6.988, 20.742], [5.049, 1.566, 24.934], [6.49, 8.566, 23.407], [7.667, -0.267, 20.73], [5.376, 6.816, 23.116], [9.152, 3.316, 24.511], [7.858, 8.569, 24.882], [7.732, 6.904, 20.759], [2.65, 3.317, 22.923], [10.3, 5.067, 24.932], [6.764, 8.084, 17.244], [9.253, 4.504, 15.597], [4.723, 0.983, 16.405], [7.39, 2.013, 15.035], [3.661, 5.923, 19.431], [9.119, 7.353, 17.63], [2.296, 3.453, 14.505], [3.567, 1.224, 15.474], [7.258, 5.618, 17.6], [10.633, 2.406, 15.605], [1.758, 1.729, 14.813], [7.766, 6.938, 16.98], [6.947, 3.273, 19.127], [7.972, 6.764, 15.487], [1.562, 1.093, 17.694], [8.245, 2.329, 16.399], [3.374, 5.912, 17.842], [8.867, 1.252, 20.065], [8.857, 8.666, 20.147], [0.901, -0.121, 16.986], [0.754, -0.298, 19.779], [9.939, -0.102, 17.595], [9.982, 3.432, 17.798], [1.063, -0.009, 15.496], [6.235, 5.859, 13.774], [9.574, 3.221, 16.306], [7.774, 5.214, 14.359]]}, "notes_on_the_results": {"note": "This is one small cell. Its step scatters from cell to cell by 0.6 to 1.2 V, depending on the layer, so only the mean of many is a prediction. A state's shares are as the DFT code divides it among the atoms, and another division would give other shares. In 32 of the 112 cells in the mean, cutting 3 bonds or fewer would part the two films. The other 80 have a mean shift of −0.44 ± 0.11 V."}, "run_times": ["melt and quench of 2 cells with the learned potential PET-MAD, 64 runs (171 atoms): 2,286 to 6,537 s each on 4 vCPUs (AMD EPYC, Intel Xeon).", "r²SCAN relaxation, 127 runs (171 atoms): 95 to 1,172 s each on 16 vCPUs (AMD EPYC, Intel Xeon).", "HSE06 single point, 3 runs (171 atoms): 509 to 821 s each on 16 vCPUs (AMD EPYC, Intel Xeon)."]}